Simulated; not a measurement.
{"formula": "Sr2CaReO6", "space_group": "P2_1/c", "property": "surface energy and work function", "of": {"face": "(1 0 -1)", "termination": "O, with O at 0.48 Å beneath it as cut"}, "method": {"name": "r²SCAN on a slab", "program": "dft", "known_error": "In our r²SCAN tests on four faces of Fe and Ni, work functions were 0.25 to 1.0 eV too low, and Fe's mean surface energy matched measurement; other magnets' are untested."}, "notes": ["The slab was started in the crystal's magnetic order, and no other was tried at the face.", "The surface stress is rough: in our test on one face of a metal, it went from 0.8 to 1.9 N/m with the mesh and the thickness.", "The moments are sizes, for each element's outermost atoms, however deep those lie. Each is within a sphere whose radius is about 0.4 of its atom's shortest bond, so a change in that bond at the face changes the value by that alone.", "The cut isn't flat, but goes round some atoms.", "The cut breaks 16.7 Sr–O (2.51 to 2.85 Å) and 8.3 Ca–O (2.28 to 2.30 Å) bonds per nm², for the two new faces together.", "The slab is bare and stoichiometric. A learned potential (PET-OMat) chose its cut and starting positions, from which r²SCAN relaxed it, with its middle held. A reconstruction may have been missed, and no other thickness was tried.", "The values leave out spin–orbit coupling.", "The remaining notes are on the crystal's structure and ground state.", "Without a U, r²SCAN can turn an insulating oxide or halide with moments into a metal.", "The magnetic orders were compared without spin–orbit coupling, which is strong on Re, and can change which is lowest.", "r²SCAN can give a metal moments that are too large, or that the real one lacks, and can choose the wrong order."], "caution": "The crystal's structure or ground state is in some doubt; see the notes after the results.", "values": {"surface_energy_J_per_m2": 1.19, "work_function_eV": 3.2, "tensile_surface_stress_averaged_over_directions_N_per_m": 0.5, "outer_atoms_move_out_from_slab_middle_A": {"O": -0.15}, "moment_within_spheres_of_topmost_atoms_μB": {"Re": 0.22}, "their_moment_within_spheres_in_the_crystal_μB": {"Re": 0.43}}, "structure": {"cell": {"a": 5.739, "b": 5.842, "c": 9.964, "beta": 124.56}, "sites": [["Sr", "4e", 0.2581, 0.0428, 0.751], ["Ca", "2a", 0, 0, 0], ["Re", "2d", 0.5, 0, 0.5], ["O", "4e", 0.1949, 0.0229, 0.272], ["O", "4e", 0.267, 0.6831, 0.0347], ["O", "4e", 0.3607, 0.2283, 0.0451]], "relaxed_in": "r²SCAN", "starting_structure": "a calculated one from the Materials Project", "slab": {"atoms": 40, "thickness_A": 11.5, "surface_cell": {"a": 5.84, "b": 8.21, "gamma": 90.0}}}, "ground_state": {"method": "r²SCAN", "program": "dft", "energy_above_hull_meV_per_atom": 0, "magnetic_order": "ferromagnetic", "kind_of_order_is_decided_in_this_method": false}, "notes_on_the_results": {"notes": ["Another cut of this face gives 1.18 J/m².", "The remaining notes are on the crystal's structure and ground state.", "The magnetic order is undecided, since the lowest states are too close to rank with confidence.", "Spin–orbit coupling takes the ground state's density of states at the Fermi level from 0.12 to 0.15 per eV per atom."]}, "run_times": {"this_property": ["The learned potential PET-OMat, first guess at the structure, which DFT may not use (20 atoms): 8 s on 4 vCPUs (Intel Xeon).", "The learned potential PET-OMat, screening and relaxations of candidate slabs, 3 runs (at most 96 atoms): from 2.7 min (1 face) to 6.3 min (14 faces) on 16 vCPUs, summing to 12 min.", "r²SCAN relaxation in a fixed cell, 4 runs (40 atoms, spin-polarised, cell with vacuum): from 90 s (35 k-points, 7 steps) to 6.4 min (35 k-points, 12 steps) on 16 vCPUs, summing to 16 min.", "r²SCAN single point, 5 runs (spin-polarised): from 46 s (20 atoms, 840 k-points) to 7.2 min (40 atoms, 70 k-points, cell with vacuum) on 16 vCPUs, summing to 18 min.", "r²SCAN single point, 2 runs (spin-polarised): 5 s (20 atoms, 840 k-points) and 14 s (40 atoms, 100 k-points, cell with vacuum) on one H100 GPU.", "r²SCAN single point with band energies (40 atoms, 70 k-points, bands at 22 k-points, spin-polarised, cell with vacuum): 5.5 min on 16 vCPUs (Intel Xeon).", "Together these used 14 vCPU-hours and 20 s of an H100.", "These runs were for 4 cuts of its faces together."]}}